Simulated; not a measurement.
{"formula": "BaZnGaF7", "space_group": "P2_1/c", "property": "relaxed structure and formation energy", "method": {"name": "r²SCAN", "program": "dft", "known_error": "On oxides and halides in our tests, it missed measured formation enthalpies by 0.07 eV per atom and volumes by 1% on average. Its competing phases and elements may have used any of our builds. Put on one zero, their energies agreed within 0.13 meV per atom in nine of ten, but about one magnetic run in fifty ended in another state."}, "notes": ["A learned potential took the relaxation's first steps, and DFT finished it. No distortion of lower symmetry was looked for, except any that an order of spins or orbitals brings, so the crystal may be unstable against one.", "The hull is built from a list of measured and predicted phases of these elements, in the same method. Most of those were relaxed by a learned potential and then loosely by DFT, which in a few left the potential's cell as it was.", "A label such as F1 counts that element's sites, in the structure's order.", "The formation energy is relative to bcc Ba, hcp Zn, α-Ga and F₂ molecules.", "Our list of phases has no other structure of this formula, so none was compared.", "The gap of a halide in r²SCAN is typically 25 to 35% too narrow, by our tests."], "values": {"formation_energy_eV_per_atom": -3.251, "energy_above_hull_meV_per_atom": 0, "cohesive_energy_eV_per_atom": 4.5, "band_gap_eV": 5.68, "gap_is_direct": true, "least_direct_gap_eV": 5.68, "density_g_per_cm3": 5.14, "volume_Å3_per_atom": 13.1, "magnetic_order": "none", "dimensions_of_bonding": 3, "is_polar": false, "nearest_neighbours_Å": {"Ga–F": 1.86, "Zn–F": 1.99, "Ba–F": 2.6}, "neighbours": {"Ba": "12 F at 2.60 to 3.08 Å [distorted BaF₁₂ anticuboctahedron; 1 more F at 3.58 Å]", "Zn": "6 F at 1.99 to 2.08 Å [ZnF₆ octahedron, angles 81 to 99°]", "Ga": "6 F at 1.86 to 1.92 Å [GaF₆ octahedron, angles 82 to 98°]", "F1 and F2": "1 Ga at 1.91 to 1.92 Å, 1 Zn at 2.08 Å (Ga–F–Zn 132°) and 2 Ba at 2.92 to 3.08 Å", "F3": "2 Zn at 1.99 and 2.03 Å (99° apart) and 1 Ba at 2.60 Å", "F4": "1 Ga at 1.90 Å and 3 Ba (1 at 2.83, 1 at 2.88 and 1 at 2.89 Å)", "F5 and F7": "1 Ga at 1.87 to 1.92 Å, 1 Zn at 1.99 to 2.04 Å (Ga–F–Zn 130 to 132°) and 1 Ba at 2.83 to 3.08 Å", "F6": "1 Ga at 1.86 Å and 2 Ba at 2.64 and 2.66 Å"}, "shortest_distances_of_other_pairs_Å": {"Zn–Zn": 3.05, "Zn–Ga": 3.54, "Ba–Ga": 3.61, "Ba–Zn": 3.82}, "lowest_mixture_of_other_formulas": [{"formula": "BaGaF5", "space_group": "P2_12_12_1", "share_of_atoms": 0.7, "formation_energy_eV_per_atom": -3.528, "structure_is_from": "the Materials Project"}, {"formula": "ZnF2", "space_group": "P4_2/mnm", "share_of_atoms": 0.3, "formation_energy_eV_per_atom": -2.591, "structure_is_from": "the Materials Project"}], "energy_above_that_mixture_meV_per_atom": -4}, "measured": ["Measured at 295 K: a = 5.404 Å, b = 10.770 Å, c = 9.042 Å and β = 95.02° (Personal communication to COD, 2016; COD 3500051). The relaxed volume is 0.1% smaller. In the measured cell, the relaxed fractional coordinates put every atom within 0.15 Å of its measured place.", "Measured: volume 13.11 Å³/atom (295 K, diffraction)."], "structure": {"cell": {"a": 5.381, "b": 10.792, "c": 9.053, "beta": 94.91}, "sites": [["Ba", "4e", 0.2221, 0.1682, 0.0406], ["Zn", "4e", 0.1825, 0.5631, 0.1145], ["Ga", "4e", 0.31, 0.6204, 0.7388], ["F", "4e", 0.0152, 0.5209, 0.7254], ["F", "4e", 0.1106, 0.7329, 0.2096], ["F", "4e", 0.1509, 0.095, 0.5018], ["F", "4e", 0.2886, 0.5919, 0.5304], ["F", "4e", 0.3327, 0.6511, 0.9431], ["F", "4e", 0.4007, 0.2112, 0.7798], ["F", "4e", 0.4997, 0.5294, 0.2376]], "relaxed_in": "r²SCAN", "before_relaxation": {"source": "a measured one from the Crystallography Open Database", "space_group": "P2_1/c", "cell": {"a": 5.404, "b": 10.77, "c": 9.042, "beta": 95.02}, "sites": [["Ba", "4e", 0.2233, 0.1687, 0.0409], ["Zn", "4e", 0.1849, 0.563, 0.1136], ["Ga", "4e", 0.3129, 0.6209, 0.7363], ["F", "4e", 0.017, 0.5218, 0.7286], ["F", "4e", 0.114, 0.7349, 0.2182], ["F", "4e", 0.136, 0.094, 0.5104], ["F", "4e", 0.28, 0.594, 0.5389], ["F", "4e", 0.328, 0.6453, 0.9443], ["F", "4e", 0.417, 0.2218, 0.7775], ["F", "4e", 0.493, 0.5289, 0.2371]]}}, "notes_on_the_results": {"notes": ["Through its 12 F, Ba shares faces with 1 Ba and 2 Ga, edges with 3 Ba, 2 Zn and 2 Ga, and corners with 2 Ba, 4 Zn and 1 Ga. Through its 6 F, Zn shares edges with 2 Ba and 1 Zn, and corners with 4 Ba and 4 Ga. Through its 6 F, Ga shares faces with 2 Ba, edges with 2 Ba, and corners with 1 Ba and 4 Zn.", "The relaxed crystal is itself among the listed phases, and the Materials Project or the COD lists a sample in its space group.", "No moments survive from a start with parallel spins.", "The band gap is direct, at Γ. The valence bands are as high at the zone-boundary point k = (0, 0.5, 0.5), to within 0.01 eV. Here k is in the reciprocal axes of the conventional cell."]}, "run_times": {"relaxation_and_ground_state": ["The learned potential PET-MAD, first guess at the structure, which DFT may not use (40 atoms): 25 s on 4 vCPUs (Intel Xeon).", "r²SCAN single point, 2 runs (40 atoms): 26 s (24 k-points, spin-polarised) and 1.8 min (84 k-points) on 4 vCPUs.", "r²SCAN relaxation (40 atoms, 24 k-points, 5 steps): 12 s on 16 vCPUs (AMD EPYC).", "r²SCAN single point with band energies (40 atoms, 24 k-points, bands at 75 k-points): 75 s on 16 vCPUs (Intel Xeon).", "r²SCAN single point with band energies (40 atoms, 24 k-points, bands at 25 k-points): 35 s on 4 vCPUs (Intel Xeon 6975P-C).", "Together these used 36 vCPU-minutes."]}}